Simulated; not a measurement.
{"formula": "NaCuCdF6", "space_group": "P-31c", "property": "band gap", "method": {"name": "HSE06, without phonons or spin–orbit coupling", "program": "dft", "known_error": "In our tests on 44 magnetic insulators of 3d metals, HSE06 missed the measured gap, mostly an edge of absorption, by 0.7 eV on average, and was usually too wide."}, "notes": ["The least direct gap is taken within one spin.", "HSE06's band edges were sought on its k-mesh, at points where the ground state's bands lie at or near their edges, and where its own levels pointed to a narrower gap. So a place that symmetry doesn't fix is usually taken from those bands, and is only rough.", "Excitations within a partly filled d shell can absorb light far below this gap.", "Coordinates of k are in the reciprocal axes of the conventional cell.", "The remaining notes are on the crystal's structure and ground state.", "r²SCAN can choose the wrong magnetic order, or give one to a crystal that really has none."], "caution": "The crystal's structure or ground state is in some doubt; see the notes after the results.", "structure": {"cell": {"a": 5.497, "c": 9.121}, "sites": [["Na", "2b", 0, 0, 0], ["Cu", "2c", "1/3", "2/3", 0.25], ["Cd", "2d", "2/3", "1/3", 0.25], ["F", "12i", 0.0465, 0.3808, 0.1346]], "relaxed_in": "r²SCAN", "starting_structure": "a calculated one from the Alexandria database"}, "values": {"band_gap_eV": 4.0, "gap_type": "between opposite spins", "valence_top_at": "near k = (0.66, −0.32, 0.31)", "conduction_bottom_at": "near k = (0.46, 0.07, 0.3)", "least_direct_gap_eV": 4.09, "least_direct_gap_at": "near k = (0.25, 0.25, 0.33)"}, "ground_state": {"method": "r²SCAN", "program": "dft", "energy_above_hull_meV_per_atom": 16, "band_gap_eV": 2.15, "magnetic_order": "ferromagnetic", "kind_of_order_is_decided_in_this_method": false}, "notes_on_the_results": {"notes": ["The valence top is in the majority spin, and the conduction bottom in the other.", "The remaining notes are on the crystal's structure and ground state.", "The magnetic order is undecided, since the lowest states are too close to rank with confidence."]}, "run_times": {"this_property": ["HSE06 single point with band energies (18 atoms, 48 k-points, bands at 6 k-points, spin-polarised): 83 s on 16 vCPUs (Intel Xeon)."]}}